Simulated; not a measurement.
{"formula": "RbNbWO6", "space_group": "Imma", "property": "spin–orbit splittings at the band edges", "method": {"name": "r²SCAN with spin–orbit coupling", "program": "dft", "known_error": "In our tests on 11 semiconductors with no atom heavier than tellurium, r²SCAN's split-off energies were typically 5% under the measured ones (in Carrier and Wei, arXiv:cond-mat/0403409), while its gaps are usually too narrow, and its spin splittings have had only one test against measurement (Sakano et al., arXiv:1205.3005)."}, "notes": ["The bands, and so the gap, were made self-consistent with spin–orbit coupling, with no atom moved.", "The crystal has an inversion, which with time reversal keeps every level twofold, so no band's spins are split.", "Coordinates of k are in the reciprocal axes of the conventional cell.", "The remaining notes are on the crystal's structure and ground state.", "In a wide-gap oxide of Ti, V, Nb, Ta, Mo or W, the gap in r²SCAN is typically 0 to 15% below the measured edge of absorption, by our tests.", "With spin–orbit coupling a gap in r²SCAN is usually too narrow, so it needn't be nearer the real one than the gap without."], "caution": "The crystal's structure or ground state is in some doubt; see the notes after the results.", "values": {"r²SCAN_gap_without_the_coupling_eV": 3.14, "r²SCAN_gap_with_the_coupling_eV": 3.02, "valence_top_at": "near k = (0, 0.67, 0)", "conduction_bottom_at": "Γ", "valence_spin_splitting_meV": 0, "valence_spin_splitting_coefficient_α_eV_Å": 0, "conduction_spin_splitting_meV": 0, "conduction_spin_splitting_coefficient_α_eV_Å": 0}, "structure": {"cell": {"a": 7.293, "b": 7.354, "c": 10.388}, "sites": [["Rb", "4e", 0, 0.25, 0.6334], ["Nb", "4a", 0, 0, 0], ["W", "4c", 0.25, 0.25, 0.25], ["O", "4e", 0, 0.25, 0.3079], ["O", "4e", 0, 0.25, 0.9356], ["O", "16j", 0.1905, 0.0676, 0.1276]], "relaxed_in": "r²SCAN", "starting_structure": "a calculated one from the Materials Project"}, "ground_state": {"method": "r²SCAN", "program": "dft", "energy_above_hull_meV_per_atom": 13, "magnetic_order": "none"}, "notes_on_the_results": {"notes": ["Without the coupling, the conduction edge at Γ has three levels within 141 meV. With it, the second pair of levels there lies 194 meV higher than the first, and the third 249 meV higher. The closest fit to one threefold level has a split-off energy of 199 meV. That doesn't count as a value, since without the coupling another level lies only 298 meV beyond them, and may be among those pairs.", "Without the coupling, the valence edge isn't a threefold level that lies clear of the other bands, so it gets no split-off energy.", "The remaining notes are on the crystal's structure and ground state.", "The crystal lies 13 meV per atom above another structure of this formula, one from our own calculations in space group Cc."]}, "run_times": {"this_property": ["r²SCAN+SOC single point with band energies (18 atoms, 45 k-points, with a search for the band edges over many further k-points): 18 s on 16 vCPUs (AMD EPYC)."]}}